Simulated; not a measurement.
{"formula": "La2ZnGa10", "space_group": "I4/mmm", "property": "surface energy and work function", "of": {"face": "(1 0 1)", "termination": "Ga, with Ga at 0.22 Å, Ga at 0.66 Å, Ga at 0.88 Å and La at 1.34 Å beneath it as cut"}, "method": {"name": "r²SCAN on a slab", "program": "dft", "known_error": "In our r²SCAN tests, work functions were 0.2 eV too low on average and up to 0.7 (37 faces of 16 crystals), and five elements' mean surface energies within 21% of measurement; compounds' are untested."}, "notes": ["The surface stress is rough: in our test on one face of a metal, it went from 0.8 to 1.9 N/m with the mesh and the thickness.", "The cut breaks 20.8 La–Ga (3.30 to 3.46 Å), 19.0 Ga–Ga (2.59 to 3.20 Å) and 3.5 Zn–Ga (2.61 Å) bonds per nm², for the two new faces together.", "The slab is bare and stoichiometric. A learned potential (PET-OMat) chose its cut and starting positions, from which r²SCAN relaxed it. A reconstruction may have been missed, and no other thickness was tried."], "values": {"surface_energy_J_per_m2": 0.76, "work_function_eV": 4.19, "tensile_surface_stress_averaged_over_directions_N_per_m": 1.5, "outer_atoms_move_out_from_slab_middle_A": {"Ga": -0.05}}, "structure": {"cell": {"a": 4.527, "c": 25.134}, "sites": [["La", "4e", 0, 0, 0.1469], ["Zn", "2a", 0, 0, 0], ["Ga", "4d", 0, 0.5, 0.25], ["Ga", "4e", 0, 0, 0.3011], ["Ga", "4e", 0, 0, 0.3986], ["Ga", "8g", 0, 0.5, 0.0515]], "relaxed_in": "r²SCAN", "starting_structure": "a guess, made by putting other elements into another crystal's structure, and relaxing or resizing it with learned potentials", "slab": {"atoms": 39, "thickness_A": 13.4, "surface_cell": {"a": 4.53, "b": 12.97, "gamma": 100.1}}}, "ground_state": {"method": "r²SCAN", "program": "dft", "energy_above_hull_meV_per_atom": 8, "magnetic_order": "none"}, "run_times": {"this_property": ["The learned potential PET-OMat, first guess at the structure, which DFT may not use (13 atoms): 6 s on 4 vCPUs (AMD EPYC).", "The learned potential PET-OMat, screening and relaxations of candidate slabs, 4 runs: from 48 s (at most 112 atoms, 1 face) to 6.4 min (at most 112 atoms, 13 faces) on 16 vCPUs, summing to 12 min.", "r²SCAN relaxation in a fixed cell, 4 runs (cell with vacuum): from 41 s (65 atoms, 16 k-points, 4 steps) to 2.4 min (39 atoms, 24 k-points, 6 steps) on 16 vCPUs, summing to 4.8 min.", "r²SCAN single point, 8 runs: from 24 s (26 atoms, 81 k-points, cell with vacuum) to 2.5 min (13 atoms, 1,044 k-points) on 16 vCPUs, summing to 7.3 min.", "Together these used 6.5 vCPU-hours.", "These runs were for 4 cuts of its faces together."]}}